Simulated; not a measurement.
{"formula": "AgInTe2", "space_group": "I-42d", "property": "an insulator's quasiparticle gap, as photoemission measures it", "method": {"name": "G₀W₀, starting from the crystal as relaxed in r²SCAN+rVV10", "program": "dft", "settings": {"start": "HSE06"}, "as_run": ["G₀W₀ from HSE06, by the DFT code, on the structure that r²SCAN+rVV10 relaxed in the DFT code, with the screening's full dependence on frequency and without spin–orbit coupling or phonons."], "by_quantity": ["band gap, least direct gap: G₀W₀ from HSE06"], "in_general": "One step of many-body perturbation theory corrects a starting functional's band edges for screened exchange and correlation. Excitons, phonons and spin–orbit coupling, which usually lower absorption edges, are left out. Started from r²SCAN it averaged 0.1 eV above 24 simple solids' measured gaps, and started from HSE06 0.3, scattering by 0.2. From r²SCAN, shallow filled d levels left gaps too narrow, by 1.4 eV in CuCl and 0.5 in ZnO, probably partly because our basis is incomplete. The DFT code calculates the quasiparticle levels. Our own scripts extrapolate them in plane waves and k-points, interpolate the corrections onto the crystal's denser bands, and for heavy atoms may estimate spin–orbit coupling from its effect in r²SCAN."}, "notes": ["G₀W₀ from HSE06, by the DFT code, on the structure that r²SCAN+rVV10 relaxed in the DFT code, with the screening's full dependence on frequency and without spin–orbit coupling or phonons."], "values": {"band_gap_by_G₀W₀_from_HSE06_in_eV": 1.21, "least_direct_gap_by_G₀W₀_from_HSE06_in_eV": 1.21, "excess_of_the_least_direct_gap_over_the_band_gap_by_G₀W₀_from_HSE06_in_eV": 0}, "structure": {"cell": {"a": 6.481, "c": 12.74}, "sites": [["Ag", "4a", 0, 0, 0], ["In", "4b", 0, 0, 0.5], ["Te", "8d", 0.2459, 0.25, 0.125]], "relaxed_in": "r²SCAN+rVV10", "starting_structure": "a measured one from the Crystallography Open Database"}, "notes_on_the_results": {"notes": ["Band gap by G₀W₀: 1.21 eV, direct, at Γ.", "In HSE06, G₀W₀'s two edge states lie 0.99 eV apart. With bare exact exchange in place of HSE06's exchange and correlation they would lie 5.9 eV apart, so screening takes back 4.6 eV. The quasiparticles' weights Z are 0.78 at the top and 0.80 at the bottom.", "Convergence: 75 k-points, with the screening and the empty bands cut off at 100 eV, give an unconverged 1.13 eV. Extrapolating the mesh, from 27 and 75 points, changes that by +0.04 eV. Extrapolating the basis, by runs with harder PAW files and cutoffs of up to 260 eV on a coarser mesh, from r²SCAN, and by a remainder that is fitted to higher cutoffs in small cells, changes it by +0.05 eV. The numerical error is about ±0.06 eV, mostly from the basis."], "on_the_method": {"caveats": ["The numerical error is about ±0.06 eV, mostly from the basis."], "uncertainty_of_the_calculation": {"band gap": "0.06 eV"}}}, "run_times": {"this_calculation": ["G₀W₀@HSE06 quasiparticle energies with their ground state (8 atoms, 3×3×3 k-mesh, 672 bands, 100 eV screening cutoff): 4.9 min on 16 vCPUs (AMD EPYC).", "G₀W₀@HSE06 quasiparticle energies with their ground state (8 atoms, 75 k-points, 672 bands, 100 eV screening cutoff): 15 min on 60 vCPUs (Intel Xeon).", "G₀W₀@r²SCAN quasiparticle energies with their ground state, 3 runs (8 atoms, 4 k-points): from 48 s (672 bands, 100 eV screening cutoff) to 4.8 min (1,360 bands, 165 eV screening cutoff) on 4 vCPUs (AMD EPYC), summing to 7.2 min.", "G₀W₀@r²SCAN quasiparticle energies with their ground state (8 atoms, 4 k-points, 2,619 bands, 260 eV screening cutoff): 7.0 min on 16 vCPUs (AMD EPYC).", "r²SCAN+rVV10 single point with band energies (8 atoms, 5×5×5 k-mesh, bands at 15 k-points): 23 s on 4 vCPUs (AMD EPYC).", "r²SCAN single point, 2 runs (8 atoms): 4 s (32 k-points) and 7 s (147 k-points) on 4 vCPUs (AMD EPYC).", "r²SCAN single point with band energies, 3 runs (8 atoms, 5×5×5 k-mesh): from 10 s (bands at 1 k-point) to 52 s (bands at 61 k-points) on 4 vCPUs, summing to 81 s.", "r²SCAN+SOC single point with band energies (8 atoms, 75 k-points, with a search for the band edges over many further k-points): 49 s on 16 vCPUs (AMD EPYC).", "Together these used 19 vCPU-hours."]}}